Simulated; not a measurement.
{"kind": "a ferroelectric domain wall's energy and its barrier to moving", "material": "MgTe", "phase": "wurtzite (P6₃mc), whose non-polar parent has flat hexagonal layers. That phase is assumed, and needn't be the stable one, nor switch in practice", "condition": "a bulk crystal strained across its polar axis, by +3% in both directions, with c relaxed, as in a film", "wall": "180° wall on (10-10), the zigzag inversion boundary IDB*", "method": "Plane-wave PAW DFT at 0 K, with no applied field and no zero-point energy, in our DFT code, whose builds are named with the runs below. The main method is r²SCAN+rVV10, on whose forces the structures were relaxed. The periodic cell has 36 sites and two walls, and is 37 Å long. Its first two vectors are the single domain's, and its third was free, under that domain's own stress, so that the energies are enthalpies. The two domains were joined at a plane and relaxed, from 3 starts. The learned potential PET-MAD then relaxed 15 shaken or shifted copies of one wall, and DFT tried 2 of the other forms that it found. The step is a climbing elastic band of 7 images, on which one wall moves by 4.07 Å to its next like place, everywhere at once. PET-MAD relaxed 4 starting paths, and DFT 2 of them, with steps that the potential proposed. All that was done again in r²SCAN and PBEsol, each from its own relaxed crystal. The values in LDA and HSE06 are single points on the main method's structures, stretched to each one's own lattice, which tend to agree better than separate relaxations would. Our DFT code's energies are on a 3×4×1 k-mesh through Γ, where the relaxations had it shifted, at a cutoff of 300 eV. Its search for lower electronic states was on for each of those points, which were closed shells, without spin. A real wall moves far more easily, by small nuclei and with the help of heat.", "numerical_checks": "In a few early wurtzites and PbTiO₃, VASP's wall energies and barriers on the same structures lay within 3% of these. In 19 walls a search three times as wide changed no energy by over 0.1%, and lowered no barrier by over 3.4 mJ/m² (7%). In short cells of 17 wurtzites and PbTiO₃ the RPA's wall energies lay 3 to 14% over r²SCAN's, and its barriers within 9%. In AgI, CuI and CuBr its energies were 25 to 290% higher, and its barriers up to 41%. In nine fluorites its energies lay within 3%, but for the Pbca wall's, which were about 10 mJ/m² (35 to 71%) lower, and its barriers were up to 54% higher. In longer cells GaN's values moved by under 1%, and the energy and barrier of PbTiO₃'s 90° wall by 1.5 and 11%.", "series": ["The 180° wall on (10-10), the zigzag inversion boundary IDB*, in bulk MgTe that is strained across its polar axis, changing the biaxial strain"], "lab_check": "No measured barrier or binding energy was found, nor any directly measured wall energy, so those are unchecked. The main method met five of six marks on walls' structure and gap, which were set beforehand. At GaN's (10-10) wall one domain's Ga layers lie 7.5 pm along c from the other's N layers, against a measured 8 ± 1 (7% less), and the wall expands by 4.7 pm, against 0 ± 4, which is the miss (1.7% of the planes' spacing; Labat et al., doi:10.1021/acsnano.5b03857). That plane is lower than (11-20), as is seen. The gap there is unchanged within 0.4%, where luminescence suggests a fall of 0.55% (arXiv:1607.04036). That met its mark only barely, so small changes of a gap shouldn't be trusted. In GaN with 31% Sc, the steps between facing columns are 2% larger for the metals, and 15% smaller for N, than those imaged in a film that its authors modelled at that share (arXiv:2312.08645).", "wall_energy_mJ_per_m2": {"r²SCAN+rVV10": 53.8, "r²SCAN": 48.6, "PBEsol": 46.8, "LDA": 52.9, "HSE06": 47.0}, "barrier_to_one_step_mJ_per_m2": {"r²SCAN+rVV10": 123.2, "r²SCAN": 123.8, "PBEsol": 109.7, "LDA": 115.8, "HSE06": 120.0}, "agreement": "The methods agree on the sign of the wall's energy, and span 13% of the largest value. The methods agree on the sign of the barrier, and span 11% of the largest value.", "frame": "The wall lies in the xy plane, with the domain A above it and B below, and a step moves it upwards, so that B grows. From the non-polar parent, A's cations are shifted against its anions towards +x, and B's towards −x, and at a 90° wall both towards +z as well. A row is a line of atoms along x.", "in_r²SCAN+rVV10": {"single_domain": {"lattice_Å": {"a": 4.694, "c": 7.239}, "tensile_stress_GPa": {"a": 1.9, "c": 0.0}, "change_of_polarisation_as_the_wall_passes_by_Berry_phases_µC_per_cm2": 80.0}, "expansion_across_the_wall_pm": 7, "offset_of_A's_cation_lattice_from_B's_along_x_and_y_pm": [123, 0], "rows_across_the_wall": {"columns": "element, height above the wall (Å), shift along x (Å) from the middle of its three anions in the basal plane and the two along c", "rows": ["Mg -6.8 -0.814", "Mg -5.4 -0.819", "Mg -2.7 -0.795", "Mg -1.4 -0.752", "Mg 1.4 0.752", "Mg 2.7 0.794", "Mg 5.4 0.820", "Mg 6.8 0.813"]}, "bonds_and_charges": {"about": "An ion's neighbours are the counter-ions within 1.27 times the mean of its three shortest bonds.", "in_a_domain": {"Mg": {"ions_by_number_of_neighbours": {"4": 2}, "shortest_mean_longest_bond_Å": [2.804, 2.824, 2.831], "least_and_most_Bader_charge": [1.61, 1.61]}, "Te": {"least_and_most_Bader_charge": [-1.61, -1.61]}}, "within_2.9_Å_of_the_wall": {"Mg": {"ions_by_number_of_neighbours": {"4": 4}, "shortest_mean_longest_bond_Å": [2.806, 2.824, 2.847], "least_and_most_Bader_charge": [1.61, 1.61]}, "Te": {"least_and_most_Bader_charge": [-1.61, -1.61]}}, "the_same_at_the_top_of_the_step": {"Mg": {"ions_by_number_of_neighbours": {"3": 1, "4": 2}, "shortest_mean_longest_bond_Å": [2.782, 2.813, 2.849], "least_and_most_Bader_charge": [1.61, 1.61]}, "Te": {"least_and_most_Bader_charge": [-1.62, -1.6]}}}, "step": {"wall's_area_in_the_cell_Å2": 34.0, "images'_energies_meV": [0, 18, 154, 261, 87, 261, 155, 19, 0], "share_of_the_step's_dipole_by_formal_charges": [0.0, 0.02, 0.12, 0.27, 0.5, 0.73, 0.87, 0.98, 1.0], "furthest_move": "Mg, by 1.20 Å", "order": "The cell's 2 moving rows go one after another."}}, "in_r²SCAN": {"lattice_Å": {"a": 4.714, "c": 7.273}, "tensile_stress_GPa": {"a": 1.8, "c": 0.0}, "change_of_polarisation_as_the_wall_passes_by_Berry_phases_µC_per_cm2": 79.7}, "in_PBEsol": {"lattice_Å": {"a": 4.698, "c": 7.198}, "tensile_stress_GPa": {"a": 1.6, "c": 0.0}, "change_of_polarisation_as_the_wall_passes_by_Berry_phases_µC_per_cm2": 79.3}, "band_edges": {"about": "On the k-mesh, with the potentials lined up in the middles of the domains.", "r²SCAN+rVV10": {"gap_of_a_single_domain_eV": 2.791, "gap_of_the_cell_with_walls_eV": 2.762, "shifts_of_its_valence_and_conduction_edges_eV": [0.03, 0.0]}, "HSE06": {"gap_of_a_single_domain_eV": 2.944, "gap_of_the_cell_with_walls_eV": 2.917, "shifts_of_its_valence_and_conduction_edges_eV": [0.03, 0.0]}}, "structure_in_r²SCAN+rVV10": {"about": "The atoms within 5.5 Å of the plane where the domains were joined, in Å.", "cell": [[7.239, 0.0, 0.0], [0.0, 4.694, 0.0], [0.0, 2.347, 36.741]], "atoms": ["Mg 3.058 0.000 -5.467", "Te 0.255 0.001 -5.430", "Mg -0.549 0.000 -2.710", "Te 3.885 0.000 -2.761", "Mg 3.042 2.348 -1.443", "Te 0.221 2.347 -1.351", "Mg 0.696 2.348 1.457", "Te 3.516 2.347 1.365", "Mg 4.286 4.695 2.725", "Te -0.148 4.695 2.774", "Mg 0.678 4.695 5.479", "Te 3.481 4.695 5.446"]}, "run_times": ["r²SCAN+rVV10 relaxation of the unit cell in our DFT code, with starts or steps proposed by the learned potential PET-MAD, and its Berry phases, 2 runs (4 atoms): 27 to 52 s each on 8 vCPUs (AMD EPYC, Intel Xeon).", "r²SCAN+rVV10 relaxations and elastic bands of a clean wall in our DFT code, with starts or steps proposed by the learned potential PET-MAD (36 atoms): 2,568 s on 16 vCPUs (Intel Xeon).", "r²SCAN+rVV10 single points in our DFT code, with a search for lower electronic states (36 atoms): 45 s on 16 vCPUs (AMD EPYC 9755).", "LDA relaxation of the unit cell in our DFT code, with starts or steps proposed by the learned potential PET-MAD, and its Berry phases, 2 runs (4 atoms): 20 to 67 s each on 8 vCPUs (AMD EPYC, Intel Xeon).", "LDA single points in our DFT code, with a search for lower electronic states (36 atoms): 27 s on 16 vCPUs (AMD EPYC 9755).", "HSE06 relaxation of the unit cell in our DFT code, with starts or steps proposed by the learned potential PET-MAD, 2 runs (4 atoms): 80 to 129 s each on 8 vCPUs (Intel Xeon).", "HSE06 single points in our DFT code, with a search for lower electronic states (36 atoms): 20 s on one H100.", "r²SCAN relaxation of the unit cell in our DFT code, with starts or steps proposed by the learned potential PET-MAD, and its Berry phases, 2 runs (4 atoms): 24 to 26 s each on 8 vCPUs (AMD EPYC).", "r²SCAN relaxations and elastic bands of a clean wall in our DFT code, with starts or steps proposed by the learned potential PET-MAD (36 atoms): 368 s on 16 vCPUs (AMD EPYC).", "r²SCAN single points in our DFT code, with a search for lower electronic states (36 atoms): 30 s on 16 vCPUs (Intel Xeon).", "PBEsol relaxation of the unit cell in our DFT code, with starts or steps proposed by the learned potential PET-MAD, and its Berry phases, 2 runs (4 atoms): 16 to 33 s each on 8 vCPUs (AMD EPYC, Intel Xeon).", "PBEsol relaxations and elastic bands of a clean wall in our DFT code, with starts or steps proposed by the learned potential PET-MAD (36 atoms): 1,055 s on 16 vCPUs (Intel Xeon).", "PBEsol single points in our DFT code, with a search for lower electronic states (36 atoms): 53 s on 16 vCPUs (Intel Xeon)."]}